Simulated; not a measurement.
{"formula": "Ba2YPd4Sn3", "space_group": "P-4m2", "property": "relaxed structure and formation energy", "method": {"name": "r²SCAN", "program": "dft", "known_error": "On alloys and other crystals with few anions or none in our tests, it missed measured formation enthalpies by 0.05 eV per atom and volumes by 1.5% on average. Its competing phases and elements may have used any of our builds. Put on one zero, their energies agreed within 0.13 meV per atom in nine of ten, but about one magnetic run in fifty ended in another state."}, "notes": ["A learned potential took the relaxation's first steps, and DFT finished it. No distortion of lower symmetry was looked for, except any that an order of spins or orbitals brings, so the crystal may be unstable against one.", "The values with spin–orbit coupling rest on a further run, with no atom moved. All the others leave it out.", "The hull is built from a list of measured and predicted phases of these elements, in the same method. Most of those were relaxed by a learned potential and then loosely by DFT, which in a few left the potential's cell as it was.", "In our tests the cohesive energies of 22 transition metals missed by 0.4 eV per atom on average, and a compound carries its elements' errors in proportion.", "The states at the Fermi level are averaged over about 0.1 eV.", "A label such as Pd1 counts that element's sites, in the structure's order.", "Our list of phases has no other structure of this formula, so none was compared.", "r²SCAN puts grey tin, the reference for Sn, about 0.1 eV per atom too far below white tin, the metal (against the real difference in Mehl et al., arXiv:2010.07168). So a metal's formation energy can be about 0.1 eV too high for each Sn atom, as our fit to measured intermetallics also finds, with a wide scatter. That changes its energy above the hull only where elemental Sn is a competing phase."], "structure": {"cell": {"a": 4.723, "c": 11.28}, "sites": [["Ba", "2g", 0, 0.5, 0.2667], ["Y", "1a", 0, 0, 0], ["Pd", "1c", 0.5, 0.5, 0.5], ["Pd", "1d", 0, 0, 0.5], ["Pd", "2g", 0, 0.5, 0.8577], ["Sn", "1b", 0.5, 0.5, 0], ["Sn", "2g", 0, 0.5, 0.6153]], "relaxed_in": "r²SCAN", "before_relaxation": {"source": "a calculated one from the Alexandria database", "space_group": "P-4m2", "cell": {"a": 4.741, "c": 11.414}, "sites": [["Ba", "2g", 0, 0.5, 0.266], ["Y", "1a", 0, 0, 0], ["Pd", "1c", 0.5, 0.5, 0.5], ["Pd", "1d", 0, 0, 0.5], ["Pd", "2g", 0, 0.5, 0.8578], ["Sn", "1b", 0.5, 0.5, 0], ["Sn", "2g", 0, 0.5, 0.6163]]}}, "values": {"formation_energy_eV_per_atom": -0.795, "energy_above_hull_meV_per_atom": 68, "cohesive_energy_eV_per_atom": 4.23, "band_gap_eV": 0.0, "states_at_fermi_level_per_eV_per_atom": 0.52, "unenhanced_sommerfeld_coefficient_mJ_per_K2_per_mol_of_atoms": 1.24, "density_g_per_cm3": 7.56, "volume_Å3_per_atom": 25.16, "magnetic_order": "none", "formation_energy_with_spin_orbit_eV_per_atom": -0.792, "band_gap_with_spin_orbit_eV": 0.0, "states_at_fermi_level_with_spin_orbit_per_eV_per_atom": 0.53, "dimensions_of_bonding": 3, "is_polar": false, "nearest_neighbours_Å": {"Pd–Sn": 2.7, "Y–Pd": 2.86, "Ba–Pd": 3.54}, "neighbours": {"Ba": "8 Pd (4 at 3.54 and 4 at 3.62 Å), 7 Sn (4 at 3.59, 2 at 3.82 and 1 at 3.93 Å) and 2 Y at 3.82 Å", "Y": "4 Pd at 2.86 Å, 4 Sn at 3.34 Å and 4 Ba at 3.82 Å [distorted cuboctahedron]", "Pd1 and Pd2": "4 Sn at 2.70 Å, 4 Pd at 3.34 Å and 4 Ba at 3.54 Å", "Pd3": "3 Sn (1 at 2.73 and 2 at 2.86 Å), 2 Y at 2.86 Å and 4 Ba at 3.62 Å", "Sn1": "4 Pd at 2.86 Å, 4 Y at 3.34 Å and 4 Ba at 3.82 Å [distorted cuboctahedron]", "Sn2": "5 Pd (4 at 2.70 and 1 at 2.73 Å) and 4 Ba at 3.59 Å [1 more Ba at 3.93 Å]"}, "lowest_mixture_of_other_formulas": [{"formula": "BaPdSn", "space_group": "P2_1/c", "share_of_atoms": 0.6, "formation_energy_eV_per_atom": -0.83, "structure_is_from": "OQMD"}, {"formula": "YPd2Sn", "space_group": "P6_3/mmc", "share_of_atoms": 0.4, "formation_energy_eV_per_atom": -0.913, "structure_is_by_analogy": true}], "energy_above_that_mixture_meV_per_atom": 68}, "notes_on_the_results": {"notes": ["The formation energy is relative to bcc Ba, hcp Y (ferromagnetic in r²SCAN, unlike the real metal; the moments lower that metal by about 40 meV per Y atom), fcc Pd (ferromagnetic in r²SCAN, unlike the real metal; the moments lower that metal by about 10 meV per Pd atom) and grey Sn.", "The YPd₂Sn in the mixture lies 28 meV per atom below a measured form, which is in space group Fm-3m (COD 1523938).", "No lower state came from starting with parallel spins."]}, "run_times": {"relaxation_and_ground_state": ["The learned potential PET-MAD, first guess at the structure, which DFT may not use (10 atoms): 18 s on 4 vCPUs (AMD EPYC).", "r²SCAN single point, 5 runs (10 atoms): from 17 s (128 k-points, light settings) to 37 s (384 k-points) on 4 vCPUs (AMD EPYC), summing to 2.1 min.", "r²SCAN relaxation (10 atoms, 144 k-points, 5 steps): 40 s on 4 vCPUs (AMD EPYC).", "r²SCAN single point with band energies (10 atoms, 196 k-points, bands at 101 k-points): 15 s on 16 vCPUs (AMD EPYC).", "r²SCAN single point with density of states (10 atoms, 72 k-points, 576-point k-mesh for the density of states): 34 s on 4 vCPUs (AMD EPYC).", "r²SCAN+SOC single point with density of states (10 atoms, 72 k-points, 576-point k-mesh for the density of states): 38 s on 16 vCPUs (AMD EPYC).", "Together these used 29 vCPU-minutes."]}}